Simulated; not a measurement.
{"film": "amorphous In–Ga oxide (In:Ga = 1:1)", "defect": "one added H", "method": "Plane-wave PAW DFT in VASP 6.6.1, with the potentials In_d, Ga_d_GW, Zn, O and H, at 450 eV, in a periodic amorphous cell of about 72 metal atoms, made self-consistent at the one k-point (¼, ¼, ¼). Each run begins with a rough one in PBEsol, which in a charged cell gives a BRMIX warning, as it starts from neutral atoms. Every run is a single point at a structure that r²SCAN relaxed in our DFT code, in a cell that a learned potential had quenched. A defect's structure is a minimum from a search about one site. It needn't be the lowest there, nor its charge the stable one. The cell has one defect for about 100 O, and a uniform background cancels any charge. Its O are matched to the perfect film's by the least movement, which also names any vacant site, and a distance from the defect is from the nearest of that site and its H. r²SCAN and LAK are meta-GGAs, and HSE06 is a screened hybrid. A quadrupole coupling, as NMR sees it, is C_Q = eQV_zz/h, where V_zz is the largest principal value in size of the electric field gradient at the nucleus, with the atoms at rest and no spin. η is that tensor's asymmetry, from 0 to 1, and near 1 the sign of C_Q means little. Q is 2.85783 for ²H, −25.58 for ¹⁷O, 772 for ¹¹⁵In, 107 for ⁷¹Ga and 122 for ⁶⁷Zn, in mb (Pyykkö, Mol. Phys. 116, 1328, 2018), the last good to 8%. The cores are frozen, so their polarisation is left out. The atoms described are any H, any hydroxyl's O, the nearest metal to any H on metal and, where electrons are trapped, the nearby metal or pair of metals whose spheres gain most s electrons in r²SCAN. Beside an H, those must also match the metals that hold the electrons in our DFT code. If that leaves no O or no metal, the most changed one is added, which is that within 4 Å whose 1s level the defect moves most, up or down. In, Ga and Zn count as bonded to O within 2.65, 2.35 and 2.5 Å, and to H within 2.45, 2.2 and 2.25, and H to O within 1.3.", "film's_making": "The film is modelled by 8 cubic, periodic and stoichiometric cells of 180 atoms, with no surface and no hydrogen of their own. A learned potential cooled each from a melt, at 10 K/ps from 1,900 to 700 K, at no pressure. r²SCAN relaxed the cells to zero pressure, though a cube keeps a shear stress of about 1 GPa, and aged them: it put a vacancy (neutral, and +2) or a proton at each O, or a hydride beside each metal atom, relaxed, undid that and relaxed again, and kept any form that was over 0.04 eV lower with no O–O or metal–metal bond. A wider search can still find lower ones. A sputtered or ALD film isn't made so, and its structure may differ.", "known_errors": "Against PySCF's r²SCAN with all electrons in 11 small molecules, the gradients at In, Ga and Zn were on average 10 to 12% too small with the usual potentials, and 2 to 4% with semicore ones, which free the next s and p shells. With either they were about 4% too small at O, and 3% too large at H. In four cells of amorphous InGaZnO₄, semicore potentials raised In's by 10%, Ga's by 9% and Zn's by 4%. No value here is corrected for that. In five defects' cells with the usual potentials, a cutoff of 600 eV or four k-points moved an element's in r²SCAN by under 1% on average. No larger cell was tried, and no second code has repeated a film.", "lab_check": "Against seven measured couplings of Zn, Ga and O in crystalline oxides and hydroxides, r²SCAN's median miss was 20%, which misses our bar of 15%, LAK's 20% and HSE06's 18%. r²SCAN's were 20 to 26% too small at three Ga, 43% at the one Zn, and up to 17% too large at three O. With semicore potentials, which we tried afterwards, its median miss was 18%. We found none at In or H, or in a film.", "series": "Quadrupole couplings: added H atoms in amorphous In–Ga oxide (In:Ga = 1:1)", "cell": {"name": "cell 5, site 122", "atoms_with_no_defect": "In36 Ga36 O108", "side_Å": 13.21, "film's_density_g/cm³": 6.02}, "charge": "−1", "hydrogen_is": "H on metal", "atoms_within_4_Å_of_the_defect_or_described_below,_by_their_numbers_in_this_cell,_xyz_in_Å": "H 180: 0.00 0.00 0.00; Ga 42: 1.54 -0.11 -0.05; Ga 66: -1.18 -0.19 1.25; O 84: -1.29 -1.87 0.09; O 141: -2.10 1.00 0.01; O 80: 1.13 2.18 0.10; O 95: 1.70 -2.03 -0.02; O 86: -0.48 1.30 2.30; O 83: 2.04 0.22 -1.82; O 163: -0.51 1.26 -2.40; O 122: 0.06 -1.61 2.30; Ga 45: 0.19 -2.81 0.70; In 11: -0.81 2.74 0.87; O 126: 2.65 0.16 1.37; In 0: 1.25 2.29 -1.97; In 22: 0.45 -0.43 -3.26; Ga 55: -1.88 -2.27 -1.60; Ga 69: -2.08 2.23 -1.94; O 81: -2.51 -0.27 2.61; O 100: -0.75 -2.09 -3.04; In 32: 2.07 -1.12 2.97; Ga 56: -3.75 0.24 -0.54; In 21: 2.93 2.27 1.28; O 103: -1.14 3.63 -1.01; O 118: -3.27 -1.07 -2.00", "about_this_form": ["This form came from a search for H on metal, which usually isn't the lowest at this charge: in r²SCAN a hydroxyl beside a metal–metal bond is often lower."], "nuclei": [{"nucleus": "²H of atom 180", "is": "an H on metal", "neighbours_(and_how_many_O_each_metal_has)": "Ga at 1.55 Å (4 O), Ga at 1.73 Å (5 O); nearest O at 2.28 and 2.33 Å", "C_Q_MHz": {"r²SCAN": 0.106, "LAK": 0.109, "HSE06": 0.108}, "η": {"r²SCAN": 0.17, "LAK": 0.16, "HSE06": 0.18}}, {"nucleus": "¹⁷O of atom 84", "is": "the most changed O within 4 Å", "neighbours_(and_how_many_O_each_metal_has)": "Ga at 1.83 Å (4 O), Ga at 1.86 Å (5 O), Ga at 2.05 Å (5 O); H at 2.28 Å", "from_the_defect_Å": 2.28, "in_the_perfect_film": "Ga at 1.84 Å (4 O), Ga at 1.87 Å (5 O), Ga at 2.01 Å (5 O)", "moved_from_there_Å": 0.43, "in_the_perfect_film_in_r²SCAN": {"C_Q_MHz": 5.14, "η": 0.65}, "C_Q_MHz": {"r²SCAN": 5.87, "LAK": 5.54, "HSE06": 6.03}, "η": {"r²SCAN": 0.49, "LAK": 0.51, "HSE06": 0.49}}, {"nucleus": "⁷¹Ga of atom 42", "is": "the nearest metal to an H on metal", "neighbours": "O at 1.82, 1.87, 1.93 and 2.33 Å; H at 1.55 Å; nearest metal Ga at 3.01 Å", "from_the_defect_Å": 1.55, "in_the_perfect_film": "O at 1.79, 1.83, 1.85 and 1.89 Å; nearest metal In at 2.87 Å", "moved_from_there_Å": 0.97, "in_the_perfect_film_in_r²SCAN": {"C_Q_MHz": -20.7, "η": 0.56}, "C_Q_MHz": {"r²SCAN": -19.0, "LAK": -19.0, "HSE06": -19.3}, "η": {"r²SCAN": 0.91, "LAK": 0.93, "HSE06": 0.92}}], "other_atoms_within_4_Å": {"columns": "the atom (and its neighbours), its distance from the defect in Å, C_Q in MHz in the perfect film in r²SCAN, the same here in r²SCAN, LAK and HSE06, and η here in r²SCAN", "rows": ["Ga 66 (5 O and 1 H, was 5 O) 1.73 14.3 -9.7 -9.8 -9.7 0.54", "O 141 (InGa3, was InGa2) 2.33 5.14 5.12 4.85 5.31 0.10", "O 80 (In3Ga, was In3) 2.46 4.01 3.14 2.96 3.32 0.03", "O 95 (InGa2) 2.65 5.75 5.34 4.99 5.59 0.65", "O 86 (In2Ga) 2.68 4.15 4.18 3.86 4.37 0.60", "O 83 (In3Ga, was In2Ga) 2.74 3.65 2.15 2.08 2.20 0.67", "O 163 (In2Ga) 2.76 6.10 6.29 5.97 6.48 0.43", "O 122 (In2Ga2) 2.81 2.62 2.56 2.42 2.69 0.82", "Ga 45 (5 O) 2.90 -11.4 -11.6 -11.7 -12.1 0.52", "In 11 (6 O) 2.99 -121 -228 -226 -239 0.50", "O 126 (In2Ga) 2.99 5.61 4.81 4.45 5.04 0.41", "In 0 (5 O) 3.27 198 -199 -196 -208 0.94", "In 22 (5 O) 3.31 96 -142 -141 -149 0.97", "Ga 55 (4 O) 3.35 9.1 -11.3 -11.4 -11.8 0.55", "Ga 69 (5 O, was 4 O) 3.61 -12.6 -14.3 -14.4 -14.8 0.90", "O 81 (InGa2) 3.63 4.10 4.22 3.97 4.39 0.48", "O 100 (In2Ga) 3.77 6.20 6.55 6.14 6.78 0.22", "In 32 (5 O) 3.79 205 160 157 169 0.33", "Ga 56 (5 O) 3.80 -14.6 -15.0 -15.1 -15.5 0.65", "In 21 (6 O) 3.92 160 155 154 163 0.32", "O 103 (InGa2) 3.94 -5.60 -5.32 -5.17 -5.41 0.94", "O 118 (Ga3) 3.98 4.57 4.57 4.29 4.77 0.56"]}, "run_times": ["r²SCAN ground state, with core levels and field gradients, in VASP, 2 runs (180 to 181 atoms): 473 to 792 s each on 16 vCPUs (AMD EPYC, Intel Xeon).", "LAK ground state, with core levels and field gradients, in VASP (181 atoms): 1,141 s on 16 vCPUs (AMD EPYC).", "HSE06 ground state, with core levels and field gradients, in VASP (181 atoms): 4,585 s on 16 vCPUs (AMD EPYC)."]}